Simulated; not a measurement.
{"material": "amorphous SiO₂/largely crystalline HfO₂ with an oxide layer of 50% Mg and 50% Sr", "family": "dipole layers between amorphous silica and largely crystalline hafnia", "design": {"dopant": "Mg", "codopant": "Sr", "share": 50}, "added_cations_1e14_per_cm2": {"Mg": 3.63, "Sr": 3.63}, "method": "Learned potentials made this structure. NEP89 quenched the two films, and PET-MAD relaxed them, and then, with every mass set to 25 u, melted the middle of the stack at 5000 K, held it at 3200 K for 4.5 ps, cooled it to 1400 K in 9 ps and then to 100 K, and relaxed it. r²SCAN at 500 eV (PAW, Γ point, dipole correction) then relaxed it for up to 12 steps, towards 0.12 eV/Å. Atoms tagged 0 stayed where the potentials put them, and those tagged 2 moved as one body. The undoped stacks' and crystalline oxides' values were calculated beforehand in the DFT code, with the same PAW files. A threshold shift is the vacuum step of a blank, which is the same stack with a layer of HfO₂, less this stack's.", "check_against_measurements": "This method missed its check: for six elements, differences between mean shifts were 0.32 V off, where 0.25 was allowed and predicting no change gives 0.44. That supports a large change's direction, and not its size. The other quantities are unchecked. Measured with Sr alone, in other stacks: the most negative of five caps of unknown dose (Kirsch et al., Applied Physics Letters, 2008), whose shifts were 0.25 to 0.6 V in size (Sivasubramani et al., VLSI Symposium 2007).", "limits": "There is no silicon channel, gate metal or fixed charge, and the layer was put at the interface by hand. The potentials have no explicit long-range electrostatics. PET-MAD's energies favour large dipoles more than r²SCAN's do, so it probably exaggerates differences between layers. The slab's free faces can set its gap. The melt's height is fixed by an assumed volume for each oxide, which the added thickness mostly repeats.", "note": "This is one small glass. Its step scatters from glass to glass by 0.6 to 1.2 V, depending on the layer, so only the mean of many is a prediction. A state's shares are as the DFT code divides it among the atoms, and another division would give other shares.", "zero_of_the_shifts": "The blank only adds HfO₂ to HfO₂, which should shift nothing, yet its vacuum step lies 0.26 ± 0.05 V from that of the stack with no layer, for an unknown cause. So the zero of these shifts is unsure by about that much, and those from the blank were mostly more negative than the measured ones.", "threshold_shift_of_all_cells_V": {"mean": -0.717, "standard_error": 0.08, "cells": 128, "mean_from_the_stack_with_no_layer": -0.452}, "r2SCAN": {"vacuum_step_hafnia_less_silica_eV": -2.182, "slab_gap_eV": 3.395, "highest_filled_state_shares": {"O": 0.94, "Si": 0.05, "Hf": 0.0, "Sr": 0.02, "Mg": 0.0}, "lowest_empty_state_shares": {"O": 0.39, "Si": 0.0, "Hf": 0.61, "Sr": 0.0, "Mg": 0.0}, "threshold_shift_V": 0.891, "largest_force_left_eV_per_angstrom": 0.083, "dopants": {"Mg": {"effective_coordination_number": 4.27, "oxygen_bond_angstrom": 2.011, "share_of_its_oxygens_on_Si": 0.5, "share_of_its_oxygens_on_Hf": 0.61}, "Sr": {"effective_coordination_number": 4.96, "oxygen_bond_angstrom": 2.542, "share_of_its_oxygens_on_Si": 0.74, "share_of_its_oxygens_on_Hf": 0.42}}, "Si_O_Si_bridges": 39, "oxygens_on_one_Si": 18, "O_O_bonds": 0}, "structure_from_the_learned_potentials": {"cell_angstrom": [10.5, 10.5, 29.0], "elements": "O Si O Si O O O Si Si Si Si O O O O O O O Si O O O O O O O O Si Si O O O Si Si Si Si O O O O O Si O Si Si O O Si O O O Si Si Si O O Si O O O O O O O O O O Si Si O O Si O O O Hf Hf O O O O Hf Hf O O Hf O O O Hf Hf O Hf O O O O O O Hf Hf Hf O Hf Hf O O O O O O O O O Hf Hf Hf O O O O Hf Hf O O O Hf O O Hf O Hf Hf O Hf O O O O Hf O O O O O O O Sr Mg O O Mg Sr Sr O Sr Mg O Mg O", "tags": "0001110010001000011100110010001011000011000011100001111111001111101111101221112211222212211111211122221112111111111222212222221111212121221222221111111111111111", "positions_angstrom": [[5.39, 8.342, 6.062], [2.246, 3.444, 6.146], [2.34, 6.485, 8.13], [10.102, 9.768, 12.064], [6.794, 6.154, 15.385], [2.634, 0.04, 11.586], [1.194, 2.421, 5.429], [0.856, 8.887, 6.645], [8.925, 3.906, 9.778], [4.861, 2.137, 6.761], [2.404, 6.354, 6.501], [0.125, 1.775, 7.754], [9.622, 9.398, 10.564], [1.341, 10.381, 6.207], [5.27, 7.155, 8.378], [6.27, 3.005, 6.773], [5.158, 4.375, 8.621], [5.481, 6.082, 12.995], [1.614, 1.314, 11.436], [0.874, 8.74, 12.321], [3.773, 2.955, 5.854], [7.704, 4.504, 8.657], [4.307, 8.22, 15.764], [4.749, 3.317, 15.731], [3.962, 6.274, 6.133], [1.108, 8.76, 8.242], [0.393, 6.778, 9.922], [6.443, 4.4, 7.626], [5.823, 9.786, 6.676], [7.312, 9.922, 6.087], [8.974, 9.617, 13.162], [1.628, 7.661, 5.906], [3.6, 3.76, 16.826], [7.24, 1.69, 10.848], [0.986, 2.712, 8.734], [5.941, 8.342, 9.234], [6.418, 5.698, 6.634], [5.719, 9.681, 8.305], [2.608, 8.089, 10.326], [9.265, 7.499, 15.846], [4.353, 1.982, 8.312], [0.433, 1.247, 6.25], [5.031, 0.62, 6.203], [8.786, 10.09, 6.64], [0.187, 6.59, 15.985], [5.39, 8.236, 10.728], [0.182, 0.804, 12.027], [1.553, 7.498, 9.144], [9.752, 8.802, 6.377], [9.444, 0.815, 5.788], [1.853, 4.984, 5.811], [6.775, 5.616, 13.792], [3.196, 3.728, 12.022], [2.433, 8.916, 11.754], [1.975, 2.656, 12.279], [3.564, 3.545, 10.445], [7.866, 7.347, 15.013], [5.879, 2.377, 10.348], [0.121, 3.906, 9.381], [8.699, 10.322, 8.255], [7.576, 8.235, 9.361], [3.426, 8.181, 12.759], [8.918, 4.442, 11.319], [2.815, 5.276, 12.264], [1.547, 1.721, 9.881], [2.088, 3.343, 7.745], [4.426, 3.166, 12.921], [8.347, 9.627, 9.634], [4.718, 3.057, 9.456], [8.477, 2.326, 10.003], [7.307, 0.079, 10.52], [5.295, 6.881, 6.776], [6.166, 2.481, 17.992], [7.808, 0.682, 23.567], [7.48, 9.432, 21.754], [5.413, 9.78, 15.955], [5.672, 2.454, 14.187], [1.051, 7.635, 19.946], [10.248, 0.687, 23.516], [4.951, 9.438, 21.558], [6.713, 5.944, 18.198], [0.1, 3.63, 15.949], [1.117, 4.182, 22.043], [2.557, 4.181, 23.569], [4.998, 7.687, 23.516], [8.953, 5.932, 23.143], [8.454, 2.131, 18.998], [7.808, 4.182, 23.571], [2.23, 2.432, 21.755], [10.28, 2.671, 19.428], [4.754, 9.396, 19.364], [3.414, 2.564, 17.987], [5.008, 6.054, 19.246], [6.105, 0.649, 19.854], [2.558, 0.681, 23.569], [7.292, 1.8, 12.475], [0.088, 5.412, 14.852], [9.006, 10.044, 18.1], [7.48, 2.433, 21.756], [3.702, 5.931, 23.144], [3.703, 9.43, 23.142], [6.367, 4.184, 22.044], [8.789, 3.839, 16.778], [10.409, 5.986, 19.409], [10.394, 9.251, 19.336], [2.23, 9.432, 21.754], [1.499, 7.479, 15.845], [3.52, 0.641, 19.763], [6.075, 7.774, 19.962], [7.124, 0.777, 16.179], [3.854, 10.265, 17.4], [1.022, 4.227, 19.912], [7.118, 4.032, 13.833], [5.219, 0.497, 14.324], [4.864, 2.302, 19.469], [1.116, 0.682, 22.043], [8.954, 2.433, 23.144], [10.248, 4.187, 23.513], [10.202, 2.439, 21.559], [9.921, 2.515, 14.524], [7.808, 7.682, 23.568], [1.117, 7.682, 22.041], [8.953, 9.432, 23.143], [2.557, 7.681, 23.567], [10.201, 9.441, 21.557], [10.201, 5.941, 21.557], [2.207, 0.827, 18.236], [0.663, 2.205, 17.602], [6.262, 9.345, 17.909], [7.521, 4.041, 18.228], [2.23, 5.931, 21.754], [7.37, 0.691, 18.116], [6.367, 7.682, 22.043], [0.755, 0.774, 19.843], [6.366, 0.682, 22.042], [5.801, 4.149, 19.91], [7.48, 5.931, 21.757], [10.248, 7.687, 23.514], [3.801, 7.726, 18.782], [3.702, 2.431, 23.145], [4.952, 2.438, 21.56], [4.998, 4.186, 23.516], [4.998, 0.684, 23.515], [4.951, 5.941, 21.559], [7.11, 8.77, 15.076], [2.223, 3.99, 16.022], [1.306, 9.551, 17.9], [9.27, 0.008, 15.374], [7.415, 7.785, 18.479], [0.19, 5.786, 17.413], [8.068, 6.701, 13.468], [8.741, 3.128, 13.002], [0.096, 6.102, 12.055], [6.429, 9.376, 12.644], [8.997, 4.499, 19.502], [3.401, 6.371, 14.568], [2.785, 8.364, 17.085], [9.168, 7.594, 19.164], [4.26, 6.818, 11.571], [4.062, 5.029, 17.752]]}, "structure_after_r2SCAN": {"cell_angstrom": [10.5, 10.5, 29.0], "elements": "O Si O Si O O O Si Si Si Si O O O O O O O Si O O O O O O O O Si Si O O O Si Si Si Si O O O O O Si O Si Si O O Si O O O Si Si Si O O Si O O O O O O O O O O Si Si O O Si O O O Hf Hf O O O O Hf Hf O O Hf O O O Hf Hf O Hf O O O O O O Hf Hf Hf O Hf Hf O O O O O O O O O Hf Hf Hf O O O O Hf Hf O O O Hf O O Hf O Hf Hf O Hf O O O O Hf O O O O O O O Sr Mg O O Mg Sr Sr O Sr Mg O Mg O", "tags": "0001110010001000011100110010001011000011000011100001111111001111101111101221112211222212211111211122221112111111111222212222221111212121221222221111111111111111", "positions_angstrom": [[5.39, 8.342, 6.062], [2.246, 3.444, 6.146], [2.34, 6.485, 8.13], [10.111, 9.854, 12.056], [6.833, 6.547, 15.283], [2.654, 0.131, 11.537], [1.194, 2.421, 5.429], [0.856, 8.887, 6.645], [8.943, 3.979, 9.736], [4.861, 2.137, 6.761], [2.404, 6.354, 6.501], [0.125, 1.775, 7.754], [9.661, 9.533, 10.543], [1.341, 10.381, 6.207], [5.27, 7.155, 8.378], [6.27, 3.005, 6.773], [5.158, 4.375, 8.621], [5.379, 6.358, 12.998], [1.634, 1.409, 11.468], [0.881, 8.818, 12.282], [3.773, 2.955, 5.854], [7.704, 4.504, 8.657], [4.201, 8.725, 15.613], [4.744, 3.873, 15.47], [3.962, 6.274, 6.133], [1.108, 8.76, 8.242], [0.345, 6.796, 9.844], [6.443, 4.4, 7.626], [5.823, 9.786, 6.676], [7.312, 9.922, 6.087], [8.96, 9.724, 13.126], [1.628, 7.661, 5.906], [3.632, 4.424, 16.524], [7.263, 1.795, 10.863], [0.986, 2.712, 8.734], [5.941, 8.342, 9.234], [6.418, 5.698, 6.634], [5.719, 9.681, 8.305], [2.575, 8.104, 10.331], [9.2, 8.027, 15.622], [4.353, 1.982, 8.312], [0.433, 1.247, 6.25], [5.031, 0.62, 6.203], [8.786, 10.09, 6.64], [0.166, 7.238, 15.711], [5.308, 8.271, 10.682], [0.232, 0.88, 12.129], [1.553, 7.498, 9.144], [9.752, 8.802, 6.377], [9.444, 0.815, 5.788], [1.853, 4.984, 5.811], [6.73, 5.962, 13.716], [3.215, 3.85, 11.966], [2.423, 9.024, 11.702], [2.039, 2.738, 12.304], [3.515, 3.576, 10.384], [7.808, 7.812, 14.812], [5.875, 2.414, 10.353], [0.121, 3.906, 9.381], [8.699, 10.322, 8.255], [7.568, 8.291, 9.458], [3.473, 8.364, 12.689], [8.901, 4.636, 11.217], [2.787, 5.397, 12.159], [1.516, 1.752, 9.908], [2.088, 3.343, 7.745], [4.525, 3.404, 12.781], [8.339, 9.698, 9.663], [4.702, 3.067, 9.45], [8.514, 2.406, 10.04], [7.318, 0.175, 10.559], [5.295, 6.881, 6.776], [6.144, 3.3, 17.637], [7.775, 1.503, 23.221], [7.447, 10.253, 21.408], [5.288, 10.263, 15.71], [5.769, 2.759, 14.124], [1.005, 8.457, 19.594], [10.216, 1.508, 23.17], [4.918, 10.259, 21.211], [6.71, 6.77, 17.898], [0.142, 4.265, 15.669], [1.085, 5.003, 21.696], [2.524, 5.002, 23.223], [4.966, 8.508, 23.17], [8.921, 6.753, 22.796], [8.408, 2.914, 18.643], [7.775, 5.003, 23.225], [2.198, 3.253, 21.409], [10.225, 3.482, 19.091], [4.713, 10.18, 19.051], [3.39, 3.3, 17.72], [4.999, 6.839, 18.9], [6.098, 1.458, 19.492], [2.525, 1.502, 23.222], [7.353, 2.026, 12.482], [0.151, 6.052, 14.583], [8.94, 10.845, 17.715], [7.447, 3.254, 21.409], [3.67, 6.752, 22.798], [3.67, 10.252, 22.796], [6.335, 5.004, 21.698], [8.836, 4.566, 16.472], [10.373, 6.785, 19.082], [10.33, 10.06, 18.984], [2.197, 10.253, 21.408], [1.424, 8.191, 15.594], [3.5, 1.417, 19.468], [6.059, 8.584, 19.622], [7.027, 1.616, 15.714], [3.801, 10.952, 17.121], [0.978, 5.032, 19.584], [7.14, 4.398, 13.72], [5.083, 0.844, 14.061], [4.871, 3.095, 19.144], [1.084, 1.503, 21.697], [8.921, 3.254, 22.798], [10.216, 5.008, 23.167], [10.17, 3.26, 21.212], [9.972, 3.069, 14.305], [7.776, 8.503, 23.222], [1.085, 8.503, 21.694], [8.92, 10.253, 22.797], [2.525, 8.502, 23.221], [10.169, 10.262, 21.211], [10.169, 6.762, 21.211], [2.18, 1.581, 17.954], [0.666, 2.966, 17.316], [6.243, 10.162, 17.602], [7.504, 4.862, 17.847], [2.197, 6.752, 21.408], [7.313, 1.518, 17.693], [6.335, 8.503, 21.697], [0.718, 1.565, 19.519], [6.334, 1.502, 21.696], [5.793, 4.952, 19.568], [7.448, 6.752, 21.41], [10.216, 8.508, 23.167], [3.758, 8.489, 18.526], [3.67, 3.252, 22.798], [4.92, 3.259, 21.214], [4.965, 5.007, 23.169], [4.966, 1.505, 23.169], [4.919, 6.762, 21.213], [6.98, 9.196, 14.962], [2.252, 4.652, 15.72], [1.238, 10.34, 17.566], [9.24, 0.652, 14.989], [7.396, 8.607, 18.127], [0.234, 6.44, 17.137], [7.93, 7.114, 13.287], [8.685, 3.498, 12.845], [0.11, 6.224, 11.98], [6.142, 9.504, 12.524], [8.952, 5.297, 19.158], [3.324, 6.774, 14.5], [2.664, 9.052, 16.851], [9.139, 8.393, 18.807], [4.159, 6.879, 11.497], [4.096, 5.75, 17.376]]}, "run_times": ["melt and quench of 2 cells with the learned potential PET-MAD, 64 runs (160 atoms): 1,977 to 6,755 s each on 4 vCPUs (AMD EPYC, Intel Xeon).", "r²SCAN relaxation, 128 runs (160 atoms): 87 to 1,146 s each on 16 vCPUs (AMD EPYC, Intel Xeon).", "HSE06 single point, 4 runs (160 atoms): 406 to 487 s each on 16 vCPUs (AMD EPYC)."]}